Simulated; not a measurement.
{"formula": "BaAg2MgV2O8", "space_group": "P-3", "property": "lattice thermal conductivity", "of": {"temperature_K": 300}, "method": {"name": "the phonons' Boltzmann equation by relaxation times, with three-phonon and isotope scattering, and wave-like tunnelling between branches, on forces from r²SCAN", "program": "The DFT code and phono3py 4.13, with our own scripts for the force constants", "known_error": "In our tests near 300 K, some in PBEsol, crystals that were too anharmonic for this method or had imaginary modes came out at 0.3 to 4 times the measured value."}, "notes": ["The crystal is taken as perfectly ordered, and any mixing of its elements on one kind of site, as in a solid solution, would usually lower the conductivity, and greatly if their masses differ widely.", "An element's sites are numbered in the order in which the structure lists them.", "The remaining notes are on the crystal's structure and ground state.", "r²SCAN puts Cu's and Ag's filled d levels too high, so such a compound's gap is typically 0.8 to 1.5 eV too narrow, and can close."], "caution": "Some of these results are doubtful; see the notes after them.", "values": {"conductivity_W_per_m_K": null}, "structure": {"cell": {"a": 5.509, "c": 7.215}, "sites": [["Ag", "2d", "1/3", "2/3", 0.3175], ["Ba", "1a", 0, 0, 0], ["Mg", "1b", 0, 0, 0.5], ["V", "2d", "1/3", "2/3", 0.7489], ["O", "2d", "1/3", "2/3", 0.9815], ["O", "6g", 0.0897, 0.3331, 0.6757]], "relaxed_in": "r²SCAN", "starting_structure": "a calculated one from the Materials Cloud three-dimensional crystals database, as copied in the data set Massive Atomic Diversity"}, "ground_state": {"method": "r²SCAN", "program": "dft", "energy_above_hull_meV_per_atom": 0, "magnetic_order": "none"}, "notes_on_the_results": {"notes": ["The conductivity isn't settled, since the fitted force constants give imaginary phonons, among them one of 23i cm⁻¹ at A (in the Brillouin zone of P-3), moving the atoms mostly perpendicular to c, with 51% of its kinetic energy on Ba, 30% on O (19% on O2 and 10% on O1) and 16% on Ag, so the crystal may be unstable at 0 K in this method, though the error from the fit or the k-points can be as large in a soft mode.", "With the imaginary modes simply left out, phono3py gives 1.1 W/(m K) at 300 K, as a mean over directions, with principal values from 1.0 to 1.1. That is by relaxation times and tunnelling, and without four-phonon scattering. It may be far off, and counts as no value. In our test in DFT, five real crystals with modes of up to 110i cm⁻¹ came out at 0.3 to 1.9 times their measured conductivities.", "Its harmonic spectrum, by frozen waves, leaves it unsettled whether any mode is imaginary. The lowest came out at 8i cm⁻¹ at A."]}, "run_times": {"this_property": ["Drawing of randomly displaced supercells: 2 s on 4 vCPUs (Intel Xeon).", "r²SCAN single point, 72 runs: from 9 s (70 atoms, 4 k-points) to 30 s (70 atoms, 6 k-points) on 16 vCPUs (AMD EPYC), summing to 17 min.", "r²SCAN single point, 32 runs: from 15 s (42 atoms, 6 k-points) to 32 s (56 atoms, 6 k-points) on 4 vCPUs (AMD EPYC), summing to 13 min.", "r²SCAN DFPT permittivity and Born charges with their ground state (14 atoms, 4×4×4 k-mesh, further k-points of its own for the field's response): 9 s on 16 vCPUs (AMD EPYC).", "phono3py, harmonic phonons, after a fit of force constants to given forces (14 atoms, 567 q-points): 50 s on 16 vCPUs (Intel Xeon).", "phono3py, phonon Boltzmann transport by relaxation times with three-phonon scattering, after a fit of force constants to given forces (14 atoms, 567 q-points): 2.1 min on 16 vCPUs (Intel Xeon).", "Together these used 6.2 vCPU-hours."]}}